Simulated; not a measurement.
{"formula": "MgHfZn4", "space_group": "P6/mmm", "property": "surface energy and work function", "of": {"face": "(1 0 -1 2)", "termination": "Zn, with Zn at 0.17 Å and MgHf at 0.48 Å beneath it as cut"}, "method": {"name": "r²SCAN on a slab", "program": "dft", "known_error": "In our r²SCAN tests, work functions were 0.2 eV too low on average and up to 0.7 (37 faces of 16 crystals), and five elements' mean surface energies within 21% of measurement; compounds' are untested."}, "notes": ["The surface stress is rough: in our test on one face of a metal, it went from 0.8 to 1.9 N/m with the mesh and the thickness.", "The cut breaks 14.4 Hf–Zn (2.87 Å), 14.4 Mg–Zn (2.99 Å), 9.6 Zn–Zn (2.48 to 2.87 Å) and 4.8 Mg–Hf (3.09 Å) bonds per nm², for the two new faces together.", "The slab is bare and stoichiometric. A learned potential (PET-OMat) chose its cut and starting positions, from which r²SCAN relaxed it. A reconstruction may have been missed, and no other thickness was tried.", "The values leave out spin–orbit coupling."], "structure": {"cell": {"a": 4.303, "c": 6.186}, "sites": [["Mg", "1a", 0, 0, 0], ["Hf", "1b", 0, 0, 0.5], ["Zn", "4h", "1/3", "2/3", 0.2678]], "relaxed_in": "r²SCAN", "starting_structure": "a guess, made by putting other elements into another crystal's structure, and relaxing or resizing it with learned potentials", "slab": {"atoms": 30, "thickness_A": 11.9, "surface_cell": {"a": 4.3, "b": 9.69, "gamma": 90.0}}}, "values": {"surface_energy_J_per_m2": 1.39, "work_function_eV": 4.24, "tensile_surface_stress_averaged_over_directions_N_per_m": 1.1, "outer_atoms_move_out_from_slab_middle_A": {"Zn": -0.29}}, "ground_state": {"method": "r²SCAN", "program": "dft", "energy_above_hull_meV_per_atom": 0, "magnetic_order": "none"}, "run_times": {"this_property": ["The learned potential PET-OMat, first guess at the structure, which DFT may not use (6 atoms): 10 s on 4 vCPUs (AMD EPYC).", "The learned potential PET-OMat, screening and relaxations of candidate slabs, 3 runs (at most 112 atoms): from 31 s (1 face) to 4.1 min (13 faces) on 16 vCPUs, summing to 5.2 min.", "r²SCAN relaxation in a fixed cell, 4 runs (cell with vacuum): from 11 s (18 atoms, 81 k-points, 4 steps) to 42 s (30 atoms, 36 k-points, 4 steps) on 16 vCPUs, summing to 99 s.", "r²SCAN single point, 4 runs: from 14 s (6 atoms, 1,859 k-points) to 70 s (6 atoms, 2,184 k-points) on 4 vCPUs, summing to 3.0 min.", "r²SCAN single point, 4 runs: from 22 s (24 atoms, 117 k-points, cell with vacuum) to 43 s (36 atoms, 104 k-points, cell with vacuum) on 16 vCPUs, summing to 2.2 min.", "Together these used 2.7 vCPU-hours.", "These runs were for 4 cuts of its faces together."]}}